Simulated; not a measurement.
{"formula": "FeTi2O2(PO4)2", "space_group": "P2_1/c", "property": "lattice thermal conductivity", "of": {"temperature_K": 300}, "method": {"name": "the phonons' Boltzmann equation with three-phonon, four-phonon and isotope scattering but none by spins, and wave-like tunnelling between branches, on forces from r²SCAN+U", "program": "The DFT code, phono3py 4.13 and FourPhonon 1.3, with our own scripts for the force constants", "known_error": "In our test of r²SCAN near 300 K on 44 crystals that are bonded in three dimensions, it lay typically 13% above single crystals' measured values and 50% above polycrystals', and one in ten was off by a factor of 2. None of those was a metal or a magnet, or held hydrogen."}, "notes": ["The crystal is taken as perfectly ordered, and any mixing of its elements on one kind of site, as in a solid solution, would usually lower the conductivity, and greatly if their masses differ widely.", "The conductivity is a mean over directions, for the perfect lattice as it is at 0 K, whether or not that survives to this temperature.", "The force constants were fitted to the forces in 70 randomly displaced supercells, with Born charges found by perturbation theory with PBEsol+U, on the crystal as relaxed in that, with a U of 3.5 eV on Fe.", "The forces are those of the ferromagnetic state that was calculated, at 0 K. Heat that the spins carry is left out, and so is their scattering of phonons. That scattering would lower the lattice's part, above all where the spins are disordered. In our test at 300 K, MnF₂, MnO and MnTe, and NiO and Fe₂O₃ with a U, came out at 0.7 to 1.4 times their measured conductivities, but Cr₂O₃ at 3.4 times.", "The strongest bonds set the cubic forces' share, which says little of a loosely held atom.", "The carriers' medians are weighted by the heat that each mode carries, and that of the free path needn't be the product of the other two. These medians follow whichever modes still carry the heat, so more scattering can raise them.", "Branches are counted from the lowest at each wavevector.", "The phonons' mesh has 125 wavevectors, and a listed mode's share of the heat is that of all its equivalent wavevectors together. The modes nearest Γ also stand for the longer waves that the mesh misses, so their shares, and those of the lowest frequencies, depend on the mesh.", "Tunnelling between branches is in the conductivity, and is left out of the shares of the heat and of the medians.", "An element's sites are numbered in the order in which the structure lists them.", "The heat capacity and the diffusivity too are the vibrations' alone.", "Wavevectors q are in the reciprocal axes of the conventional cell.", "The remaining notes are on the crystal's structure and ground state.", "In our tests on oxides, the gap in r²SCAN with a U missed measured ones by 0.5 eV on average, and was about as often too wide as too narrow.", "r²SCAN+U can choose the wrong magnetic order, or give one to a crystal that really has none."], "caution": "The crystal's structure or ground state is in some doubt; see the notes after the results.", "values": {"conductivity_W_per_m_K": 3.7, "conductivity_by_axis_W_per_m_K": {"a": 3.7, "b": 3.8, "c": 3.0}, "principal_conductivities_W_per_m_K": [2.9, 3.8, 4.4], "isotopically_pure_conductivity_W_per_m_K": 3.7, "conductivity_in_100_nm_grains_W_per_m_K": 3.0, "conductivity_by_axis_within_one_100_nm_grain_W_per_m_K": {"a": 3.0, "b": 3.0, "c": 2.6}, "frequency_below_which_heat_is_carried_in_100_nm_grains_cm-1": {"50%": 83, "90%": 337}, "percent_of_heat_by_the_lowest_three_branches_in_100_nm_grains": 56, "lattice_thermal_diffusivity_mm2_per_s": 1.6, "isochoric_heat_capacity_MJ_per_m3_K": 2.37, "heat_carriers": {"median_free_path_nm": 15, "median_speed_km_per_s": 3.4, "median_lifetime_ps": 4.6, "percent_of_heat_capacity_that_carries_half_the_heat": 0.98}, "frequency_below_which_heat_is_carried_cm-1": {"50%": 72, "90%": 277}, "percent_of_heat_by_frequency_cm-1": {"0 to 50": 28, "50 to 100": 37, "100 to 150": 13, "150 to 200": 7, "200 to 250": 3, "250 to 300": 2, "300 to 350": 2, "350 to 400": 1, "400 to 450": 1, "over 450": 5}, "percent_of_heat_by_branch": {"1": 19, "2": 30, "3": 16, "4": 2, "5": 2, "6": 2, "7 to 90": 29}, "modes_that_carry_the_most_heat": [{"branch": 2, "at": "q = (0, 1/5, 0)", "equivalent_wavevectors": 2, "frequency_cm-1": 39, "speed_km_per_s": 4.1, "lifetime_ps": 40, "percent_of_heat": 7.2}, {"branch": 1, "at": "q = (1/5, 0, 0)", "equivalent_wavevectors": 2, "frequency_cm-1": 38, "speed_km_per_s": 3.4, "lifetime_ps": 36, "percent_of_heat": 4.8}, {"branch": 2, "at": "q = (1/5, 0, 0)", "equivalent_wavevectors": 2, "frequency_cm-1": 46, "speed_km_per_s": 4.2, "lifetime_ps": 20, "percent_of_heat": 4.0}, {"branch": 3, "at": "q = (0, 1/5, 0)", "equivalent_wavevectors": 2, "frequency_cm-1": 54, "speed_km_per_s": 5.6, "lifetime_ps": 9.5, "percent_of_heat": 3.2}, {"branch": 3, "at": "q = (1/5, 0, 0)", "equivalent_wavevectors": 2, "frequency_cm-1": 81, "speed_km_per_s": 6.5, "lifetime_ps": 6.0, "percent_of_heat": 2.9}, {"branch": 3, "at": "q = (0, 0, 1/5)", "equivalent_wavevectors": 2, "frequency_cm-1": 70, "speed_km_per_s": 6.7, "lifetime_ps": 5.3, "percent_of_heat": 2.7}, {"branch": 3, "at": "q = (1/5, 0, −1/5)", "equivalent_wavevectors": 2, "frequency_cm-1": 69, "speed_km_per_s": 6.1, "lifetime_ps": 6.2, "percent_of_heat": 2.7}, {"branch": 2, "at": "q = (1/5, 1/5, 0)", "equivalent_wavevectors": 4, "frequency_cm-1": 51, "speed_km_per_s": 3.4, "lifetime_ps": 8.8, "percent_of_heat": 2.0}], "heat_capacity_weighted_anharmonic_linewidth_percent_of_frequency": 2.2, "cubic_forces_at_classical_thermal_displacements_percent_of_harmonic": 13, "four_phonon_percent_of_heat_carrying_phonons_scattering": 9, "tunnelling_percent_of_conductivity": 18}, "structure": {"cell": {"a": 7.379, "b": 7.393, "c": 7.354, "beta": 119.22}, "sites": [["Fe", "2a", 0, 0, 0], ["Ti", "4e", 0.2668, 0.2239, 0.7911], ["P", "4e", 0.2475, 0.623, 0.9981], ["O", "4e", 0.0583, 0.7495, 0.9068], ["O", "4e", 0.2277, 0.0036, 0.3226], ["O", "4e", 0.2348, 0.1629, 1.0031], ["O", "4e", 0.2562, 0.5106, 0.1769], ["O", "4e", 0.441, 0.7409, 0.0778]], "relaxed_in": "r²SCAN+U (U = 2.5 eV on Fe and 1.4 eV on Ti)", "starting_structure": "a calculated one from the Materials Project"}, "ground_state": {"method": "r²SCAN+U", "program": "dft", "energy_above_hull_meV_per_atom": 0, "magnetic_order": "ferromagnetic", "kind_of_order_is_decided_in_this_method": false}, "notes_on_the_results": {"notes": ["The direction of the lowest principal value lies 13° from c.", "The conductivity would be 9% higher without four-phonon scattering, and unchanged in the relaxation-time approximation.", "Our own correction for the longest sound waves, which phono3py's mesh samples poorly, gives 15% of the conductivity.", "The grains' walls are taken to scatter every phonon. The conductivity in grains includes 0.66 W/(m K) of tunnelling, which was calculated again with the walls' scattering added to the modes' widths. The values by axis within one grain include tunnelling.", "Tunnelling isn't calculated again for the mean values without four-phonon scattering and with one isotope of each element, but is held at 0.66 W/(m K).", "By the fitted force constants, the lowest optical mode at Γ is 110 cm⁻¹, with 91% of its kinetic energy on O (40% on O4 and 19% on O1); and the lowest mode of the waves that double the cell, at q = (1/2, 0, 1/2), is 73 cm⁻¹, with 47% of its kinetic energy on O (11% on O1 and 10% on O3), 22% on Ti, 18% on P and 12% on Fe. A mode can be low because its atoms are heavy, so these shares needn't show which atom is held most loosely.", "A separate calculation of its harmonic spectrum, by frozen waves, found no imaginary mode at its own wavevectors.", "The remaining notes are on the crystal's structure and ground state.", "The magnetic order is undecided, since the lowest states are too close to rank with confidence."]}, "run_times": {"this_property": ["Drawing of randomly displaced supercells: 4 s on 4 vCPUs (Intel Xeon).", "r²SCAN+U single point, 39 runs (spin-polarised): from 2.3 min (150 atoms, 6 k-points) to 10 min (150 atoms, 12 k-points) on 16 vCPUs, summing to 3.1 h.", "r²SCAN+U single point, 13 runs (spin-polarised): from 6 s (90 atoms, 12 k-points) to 19 s (150 atoms, 12 k-points) on one H100 GPU, summing to 2.2 min.", "r²SCAN+U single point, 22 runs (spin-polarised): from 4.1 min (90 atoms, 2×2×2 k-mesh) to 18 min (120 atoms, 6 k-points) on 4 vCPUs, summing to 2.8 h.", "PBEsol+U single point, 2 runs (30 atoms, 3×3×3 k-mesh, spin-polarised): 25 to 37 s each on 4 vCPUs (AMD EPYC).", "PBEsol+U single point (30 atoms, 5×5×5 k-mesh, spin-polarised): 28 s on 16 vCPUs (AMD EPYC).", "PBEsol+U search for the lowest filling of the orbitals (30 atoms, 8 k-points, spin-polarised, light settings): 1.9 min on 4 vCPUs (AMD EPYC).", "PBEsol+U relaxation (30 atoms, 3×3×3 k-mesh, spin-polarised, 7 steps): 19 s on 16 vCPUs (AMD EPYC).", "PBEsol+U single point with band energies, 2 runs (30 atoms, 5×5×5 k-mesh, spin-polarised): 25 s (bands at 18 k-points) and 37 s (bands at 75 k-points) on 16 vCPUs (AMD EPYC).", "PBEsol+U DFPT permittivity and Born charges with their ground state (30 atoms, 48 k-points, 4×4×4 k-mesh for the field's response in a reduced basis, spin-polarised): 3.7 min on 16 vCPUs (AMD EPYC).", "phono3py and FourPhonon, phonon Boltzmann transport with three-phonon scattering and randomly sampled four-phonon processes, after a fit of force constants to given forces (30 atoms, 125 three-phonon q-points): 12 min on 16 vCPUs (AMD EPYC).", "Together these used 65 vCPU-hours and 2.2 min of an H100."]}}